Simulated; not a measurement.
{"series": "Core levels after adsorption of the disubstituted silanes, SiH2X2, on bare W(110)", "what_changes": "the group X", "about": "These values are gathered from the members' own records, and the series may have further members that aren't given here. A pair of members is compared in the methods that have both. The methods disagree on it if two put it in opposite orders, each by more than any stated margin, and it's otherwise too close to tell if one is within that margin. Signs are counted likewise. A percentage is null where the mean size is within the margin. Agreement between methods doesn't show that they're right.", "quantities": [{"quantity": "Si 2p3/2 binding energy from the Fermi level, in eV", "methods_and_checks": ["Plane-wave PAW DFT in VASP 6.6.1, as the difference of total energies with and without a core hole, corrected on a surface for the hole's periodic images. Each functional takes the same structure, which r²SCAN+rVV10 in our DFT code relaxed, mostly from a learned potential's proposal. Each element's binding energies are tied to one measured line, so the functionals' agreement on their size shows little, and it's their changes between members that test them. The runs have a frozen core, and on our test molecules r²SCAN's 2p shifts of Al, Si, P and S were on average 6 to 7% larger than all-electron PySCF's, by up to 0.6 eV, and some metals' were off by as large a share or more. A small shift whose initial- and final-state parts nearly cancel can be off by a larger one. A member with unlike atoms of an element gives the sort that its note names. Unless the quantity names an element, that atom can be of another element from one member to the next, as the one that binds comes first. Outside metals each face has its own zero, its vacuum level, so a change of binding energy between faces includes that of their potentials, and spectra wouldn't show it as it stands. Members can differ in their site and coverage, and their own records have the known errors."], "members": [{"member": "SiH2Cl2", "note": "2p3/2 of Si in SiH2Cl2, bonded to 2 H and 2 Cl, and to 4 W of the surface; its sort is unchecked against measurements", "r²SCAN": 101.1, "RPBE": 101.05, "PBEsol": 101.06}, {"member": "SiH2I2", "note": "2p3/2 of Si in SiH2I2, bonded to 2 H and 2 I, and to 4 W of the surface; its sort is unchecked against measurements", "r²SCAN": 100.32, "RPBE": 100.3, "PBEsol": 100.36}], "agreement": {"margin": 0.1, "all methods": {"on_each_member's_sign": {"agree": 2, "disagree": 0}, "on_each_pair's_order": {"agree": 1, "disagree": 0}}, "RPBE against r²SCAN": {"on_each_member's_sign": {"agree": 2, "disagree": 0}, "on_each_pair's_order": {"agree": 1, "disagree": 0}, "mean_difference": -0.035, "mean_absolute_difference_as_percent_of_the_mean_size": 0.0, "mean_absolute_difference_in_changes_between_members_as_percent_of_their_mean_size": 3.8}, "PBEsol against r²SCAN": {"on_each_member's_sign": {"agree": 2, "disagree": 0}, "on_each_pair's_order": {"agree": 1, "disagree": 0}, "mean_difference": 0.0, "mean_absolute_difference_as_percent_of_the_mean_size": 0.0, "mean_absolute_difference_in_changes_between_members_as_percent_of_their_mean_size": 10.3}}}, {"quantity": "shift of the named atom's line from the free molecule's, in eV", "methods_and_checks": ["Plane-wave PAW DFT in VASP 6.6.1, as the difference of total energies with and without a core hole, corrected on a surface for the hole's periodic images. Each functional takes the same structure, which r²SCAN+rVV10 in our DFT code relaxed, mostly from a learned potential's proposal. Each element's binding energies are tied to one measured line, so the functionals' agreement on their size shows little, and it's their changes between members that test them. The runs have a frozen core, and on our test molecules r²SCAN's 2p shifts of Al, Si, P and S were on average 6 to 7% larger than all-electron PySCF's, by up to 0.6 eV, and some metals' were off by as large a share or more. A small shift whose initial- and final-state parts nearly cancel can be off by a larger one. A member with unlike atoms of an element gives the sort that its note names. Unless the quantity names an element, that atom can be of another element from one member to the next, as the one that binds comes first. Outside metals each face has its own zero, its vacuum level, so a change of binding energy between faces includes that of their potentials, and spectra wouldn't show it as it stands. Members can differ in their site and coverage, and their own records have the known errors."], "members": [{"member": "SiH2Cl2", "note": "2p3/2 of Si in SiH2Cl2, bonded to 2 H and 2 Cl, and to 4 W of the surface; counted from free SiH2Cl2's Si bonded to 2 H and 2 Cl; its sort is unchecked against measurements", "r²SCAN": -2.84, "RPBE": -2.95, "PBEsol": -2.76}, {"member": "SiH2I2", "note": "2p3/2 of Si in SiH2I2, bonded to 2 H and 2 I, and to 4 W of the surface; counted from free SiH2I2's Si bonded to 2 H and 2 I; its sort is unchecked against measurements", "r²SCAN": -2.78, "RPBE": -2.86, "PBEsol": -2.69}], "agreement": {"margin": 0.1, "all methods": {"on_each_member's_sign": {"agree": 2, "disagree": 0}, "on_each_pair's_order": {"agree": 0, "disagree": 0, "too_close_to_tell": 1}}, "RPBE against r²SCAN": {"on_each_member's_sign": {"agree": 2, "disagree": 0}, "on_each_pair's_order": {"agree": 0, "disagree": 0, "too_close_to_tell": 1}, "mean_difference": -0.095, "mean_absolute_difference_as_percent_of_the_mean_size": 3.4, "mean_absolute_difference_in_changes_between_members_as_percent_of_their_mean_size": null}, "PBEsol against r²SCAN": {"on_each_member's_sign": {"agree": 2, "disagree": 0}, "on_each_pair's_order": {"agree": 0, "disagree": 0, "too_close_to_tell": 1}, "mean_difference": 0.085, "mean_absolute_difference_as_percent_of_the_mean_size": 3.0, "mean_absolute_difference_in_changes_between_members_as_percent_of_their_mean_size": null}}}, {"quantity": "shift from the substrate's own line, of a surface atom that the species has changed, in eV", "methods_and_checks": ["Plane-wave PAW DFT in VASP 6.6.1, as the difference of total energies with and without a core hole, corrected on a surface for the hole's periodic images. Each functional takes the same structure, which r²SCAN+rVV10 in our DFT code relaxed, mostly from a learned potential's proposal. Each element's binding energies are tied to one measured line, so the functionals' agreement on their size shows little, and it's their changes between members that test them. The runs have a frozen core, and on our test molecules r²SCAN's 2p shifts of Al, Si, P and S were on average 6 to 7% larger than all-electron PySCF's, by up to 0.6 eV, and some metals' were off by as large a share or more. A small shift whose initial- and final-state parts nearly cancel can be off by a larger one. A member with unlike atoms of an element gives the sort that its note names. Unless the quantity names an element, that atom can be of another element from one member to the next, as the one that binds comes first. Outside metals each face has its own zero, its vacuum level, so a change of binding energy between faces includes that of their potentials, and spectra wouldn't show it as it stands. Members can differ in their site and coverage, and their own records have the known errors."], "members": [{"member": "SiH2Cl2", "note": "4f7/2 of surface W bonded to H and 10 W, and to Si of the species; its sort is unchecked against measurements", "r²SCAN": -0.32, "RPBE": -0.3, "PBEsol": -0.31}, {"member": "SiH2I2", "note": "4f7/2 of surface W bonded to H and 10 W, and to Si of the species; its sort is unchecked against measurements", "r²SCAN": -0.34, "RPBE": -0.32, "PBEsol": -0.33}], "agreement": {"margin": 0.1, "all methods": {"on_each_member's_sign": {"agree": 2, "disagree": 0}, "on_each_pair's_order": {"agree": 0, "disagree": 0, "too_close_to_tell": 1}}, "RPBE against r²SCAN": {"on_each_member's_sign": {"agree": 2, "disagree": 0}, "on_each_pair's_order": {"agree": 0, "disagree": 0, "too_close_to_tell": 1}, "mean_difference": 0.02, "mean_absolute_difference_as_percent_of_the_mean_size": 6.1, "mean_absolute_difference_in_changes_between_members_as_percent_of_their_mean_size": null}, "PBEsol against r²SCAN": {"on_each_member's_sign": {"agree": 2, "disagree": 0}, "on_each_pair's_order": {"agree": 0, "disagree": 0, "too_close_to_tell": 1}, "mean_difference": 0.01, "mean_absolute_difference_as_percent_of_the_mean_size": 3.0, "mean_absolute_difference_in_changes_between_members_as_percent_of_their_mean_size": null}}}]}